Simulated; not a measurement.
{"formula": "Hf6AlN", "space_group": "R-3", "property": "optical response and colour of a metal", "method": {"name": "r²SCAN", "program": "dft", "known_error": "In our tests on 21 metals, its reflectance near 633 nm missed the measured one by 4 percentage points in the median, but by 19 to 28 in copper, TiN and AuAl₂, and in an earlier test by 38 in VN."}, "notes": ["The spectrum is that of independent particles, without local fields or spin–orbit coupling. The free electrons' damping isn't calculated, but taken as 0.1 eV. The transitions between bands are smeared by 0.1 eV, and their lifetimes, which would smooth peaks and dips, are left out.", "A reflectance is a flat surface's at normal incidence, and the colour is that of its mirror reflection in daylight. They and ε are means over polarisations. The film is free-standing and has that mean ε, and the sunlight is AM1.5G. The sphere is far smaller than the wavelength, and a value for a range is a mean over photon energy.", "The lowest plasmon is taken as the first energy at which ε₁ rises through zero with an ε₂ under 2, or under 5 if that zero is sharp. The strongest peak of energy loss can lie far higher. Over 8 eV ε₁ often grazes zero, so the plasmon can be many eV wide, and another zero could have counted. Its energy hasn't been tested against measurement."], "structure": {"cell": {"a": 8.365, "c": 7.561}, "sites": [["Hf", "18f", 0.0733, 0.2496, 0.6623], ["Al", "3a", 0, 0, 0], ["N", "3b", 0, 0, 0.5]], "relaxed_in": "r²SCAN", "starting_structure": "a calculated one from the Alexandria database"}, "values": {"unscreened_plasma_energy_of_free_electrons_eV": 2.8, "least_unscreened_plasma_energy_over_polarisations_eV": 2.54, "polarisation_of_plasmon_and_onset": "along c", "lowest_plasmon_eV": 16.16, "interband_onset_eV": null, "reflectance_percent": {"450 nm": 45, "550 nm": 51, "633 nm": 54, "650 nm": 54}, "permittivity_at_633_nm": {"ε1": 0.22, "ε2": 20}, "interband_ε2": {"0.5 eV": 50, "0.75 eV": 45, "1 eV": 33, "1.25 eV": 25, "1.5 eV": 25, "2 eV": 19, "3 eV": 13, "5 eV": 6.9}, "colour_CIELAB": {"L*": 77, "a*": 1, "b*": 5, "C*": 5}, "sunlight_absorbed_by_an_opaque_piece_percent": 45, "daylight_through_a_10_nm_film_percent": 25, "width_of_hyperbolic_range_eV": 0.0, "absorption_of_a_small_sphere_in_water_um2_per_um3": {"400 to 700 nm": 15, "700 to 1350 nm": 5.1}, "mean_interband_ε2_from_800_to_2500_nm": 35}, "ground_state": {"method": "r²SCAN", "program": "dft", "energy_above_hull_meV_per_atom": 102, "magnetic_order": "none"}, "notes_on_the_results": {"notes": ["The free electrons' plasma energy is 2.80 eV (2.5 across c and 3.3 along c). The plasmon is given for light polarised along c, where the crystal conducts best. That polarisation's ε₁ first rises through zero at 0.79 eV, but with an ε₂ of 34 that is too damped to count as a plasmon. The lowest zero that is sharp, or has little loss, is the plasmon at 16.16 eV.", "For light polarised along c, the ε₂ of the transitions between bands is already over 1 at 0.3 eV, the lowest energy that is looked at, so no onset is given. A clear window, in which it stays under 1 just above the plasmon, is looked for only where the plasmon lies under 5 eV.", "At 633 nm, by axis, ε is −0.17 + 20i across c and 1.0 + 20i along c.", "The absorption of a small sphere of it in water has no strong, clear peak between 0.5 and 5 eV, but rises to 68 μm² per μm³ by 5 eV. The sphere's plasmon needs ε₁ near −3.5 and a small ε₂.", "From 5.93 eV to 6.50 eV, ε₁ is negative for one polarisation and positive for another, and that is the widest of several such stretches. But to count as hyperbolic it has to be larger in size than ε₂ in both, and no such range is 0.05 eV wide. Within that stretch it comes nearest at 6.20 eV, where ε is 0.28 + 6.2i across c and −0.29 + 6.5i along c."]}, "run_times": {"this_property": ["r²SCAN single point with independent-particle optics (8 atoms, 448 k-points, 112-point k-mesh for the optics, 158 bands, k·p interpolation between the k-points): 84 s on 4 vCPUs (AMD EPYC)."]}}